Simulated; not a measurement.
{"material": "amorphous In₇₂Zn₂₂W₆ oxide", "family": "amorphous oxide semiconductors", "design": {"base": "In", "second": "W", "second_percent": 6, "third": "Zn", "third_percent": 22, "fourth": null, "fourth_percent": 0}, "nominal_atomic_percent": {"In": 29.03, "O": 59.68, "W": 2.42, "Zn": 8.87}, "method": "One cell of this glass, which learned potentials quenched from the melt and DFT then relaxed. One cell's values scatter about the glass's. Springs kept the hot anions from pairing. So fast a quench leaves more disorder than a real glass has, and the composition may really crystallise or unmix. VASP then calculated the cells in r²SCAN+rVV10 at one k-point, without spin. A cell counts as relaxed if no force is over 0.15 eV/Å. A learned potential proposes how the ions follow a strain or a field, and directions in which it slides are pinned. That can leave one cell's modulus a fifth too high. The moduli are Voigt's averages, an upper bound. Neighbours are counted within 1.32 times the cation's usual distance to its three nearest anions, and their means are over the cations. The mean bond length averages each kind of bond's median. The formation energy is from the elements' crystals and molecules, whose runs had their own cutoff and k-meshes, with no correction. The electrons' responses are plain r²SCAN's. ε∞ is from our DFT code, by perturbation theory on a 3×3×3 mesh, with the cells as VASP had relaxed them. The ions' part of κ is VASP's, with Born charges from a finite field at one k-point. The spectrum is VASP's, of independent electrons on a 3×3×3 mesh, with the empty bands raised by HSE06's shift. Tauc's line is fitted where α is 30,000 to 200,000 per cm, and no gap is given where it ends well below the cells' lowest transitions. The index is at 633 nm, from our DFT code's ε∞, with that spectrum's dispersion.", "check_against_measurements": {"summary": "Against measurements on dense films and bulk glasses of oxides and oxynitrides, this method's mean error, and its root-mean-square error in a change, were: density 1% low and 5% (45 cases); Young's modulus 18% low and 21% (29 cases); index 1% high and 3% (34 cases); dielectric constant κ 3% low and 37% (76 cases); Tauc gap 13% low and 23% (31 cases, and 1 with no value). Over amorphous materials of all sorts, they were 1% high and 2% for 50 bond lengths, and 1% high and 13% for 53 coordination numbers. No formation energy or thermal conductivity was compared. Those cases had ε∞ from VASP's finite field at one k-point, so the index and κ with our DFT code's ε∞ haven't been compared with measurements.", "properties": {"density": {"bar": "met", "least_change_taken_as_resolved": "12%"}, "Young's modulus": {"bar": "missed, with an error in a change of 21% (23% among films), against a bar of 11% and 64% for predicting no change", "least_change_taken_as_resolved": "26%"}, "refractive index": {"bar": "missed, with an error in a change of 4.1% among films, against a bar of 3.5% and 19% for predicting no change", "least_change_taken_as_resolved": "7%"}, "dielectric constant κ": {"bar": "missed, with an error in a change of 37% (45% among films), against a bar of 15% and 90% for predicting no change", "least_change_taken_as_resolved": "57%"}, "mean bond length": {"bar": "missed, with an error in a change of 2.7% among films, against a bar of 2% and 22% for predicting no change", "least_change_taken_as_resolved": "4%"}, "mean coordination number": {"bar": "missed, with an error in a change of 13% (15% among films), against a bar of 10% and 69% for predicting no change", "least_change_taken_as_resolved": "17%"}}}, "atoms_in_the_cell": {"In": 30, "O": 60, "W": 2, "Zn": 9}, "density_g_per_cm3": 6.564, "youngs_modulus_gpa": 89.945, "mean_coordination": 5.171, "mean_bond_length_angstrom": 2.102, "formation_energy_ev_per_atom": -1.747, "static_dielectric_constant": 18.075, "refractive_index": 2.179, "tauc_gap_ev": 2.197, "bulk_modulus_gpa": 88.309, "shear_modulus_gpa": 33.808, "electronic_dielectric_constant": 4.432, "hse06_gap_between_levels_at_gamma_ev": 2.146, "failures": [], "structure_from_the_learned_potential": {"cubic_cell_side_angstrom": 11.095, "positions_angstrom": {"In": [[6.397, 4.961, 3.925], [10.229, 2.026, 0.657], [7.293, 9.534, 7.443], [8.239, 10.869, 1.418], [5.43, 8.483, 5.025], [4.775, 4.237, 7.008], [3.535, 4.809, 1.505], [9.659, 10.989, 8.737], [5.897, 7.854, 1.433], [6.521, 0.824, 4.519], [6.024, 2.374, 1.713], [11.005, 5.706, 0.566], [7.35, 1.982, 9.844], [3.633, 9.206, 7.739], [0.901, 4.108, 3.196], [5.237, 1.001, 7.447], [0.199, 9.38, 2.584], [8.883, 9.204, 4.665], [10.576, 0.747, 5.672], [9.799, 4.66, 9.053], [8.928, 3.05, 3.41], [1.898, 3.327, 10.217], [0.523, 8.689, 6.193], [8.103, 3.295, 6.595], [1.708, 0.619, 8.416], [2.317, 6.099, 8.174], [10.86, 8.091, 9.478], [3.928, 10.245, 2.41], [2.704, 8.14, 0.27], [5.676, 10.297, 10.216]], "O": [[4.858, 0.986, 3.108], [3.859, 11.081, 8.732], [8.883, 8.974, 8.926], [2.648, 2.609, 3.12], [3.747, 3.272, 0.06], [4.315, 5.36, 8.802], [5.644, 8.736, 8.62], [8.258, 1.918, 1.692], [2.986, 5.091, 6.367], [8.994, 0.778, 10.476], [6.183, 0.869, 0.271], [7.299, 8.075, 5.825], [5.6, 10.337, 6.085], [0.486, 4.182, 5.259], [4.063, 6.734, 0.927], [10.401, 10.891, 1.428], [6.835, 2.833, 3.733], [5.536, 2.836, 8.4], [6.67, 3.614, 10.981], [9.481, 8.416, 2.773], [3.747, 7.842, 6.145], [6.853, 1.647, 6.331], [6.574, 4.793, 6.142], [9.091, 10.369, 6.56], [0.437, 10.097, 9.527], [1.863, 10.073, 7.008], [1.545, 4.455, 1.034], [4.178, 2.112, 5.712], [1.363, 6.954, 5.28], [2.333, 2.655, 8.159], [5.41, 4.345, 2.159], [10.912, 1.135, 7.671], [10.773, 2.57, 2.616], [9.875, 7.524, 5.578], [10.733, 5.702, 2.6], [9.316, 5.147, 7.077], [9.563, 6.544, 10.184], [6.518, 6.762, 10.679], [2.943, 8.027, 3.425], [0.642, 7.33, 7.797], [0.913, 4.96, 9.285], [6.855, 0.148, 8.708], [7.937, 10.748, 3.578], [1.504, 1.643, 5.411], [7.223, 6.389, 2.283], [8.515, 5.082, 4.291], [1.956, 9.845, 1.498], [0.954, 1.518, 10.566], [2.712, 5.279, 3.489], [5.538, 9.098, 3.086], [4.412, 9.409, 0.515], [9.992, 3.957, 11.012], [9.331, 2.266, 5.256], [8.617, 2.99, 8.568], [0.699, 7.668, 0.264], [2.829, 10.824, 4.116], [4.942, 6.409, 4.442], [11.01, 10.049, 4.61], [7.264, 9.283, 0.426], [3.117, 7.794, 9.283]], "W": [[3.016, 1.489, 4.439], [3.026, 6.709, 4.58]], "Zn": [[8.053, 7.873, 10.327], [6.938, 5.227, 0.767], [10.73, 5.775, 5.726], [0.848, 10.822, 0.185], [8.153, 6.333, 6.072], [1.589, 3.455, 6.595], [5.024, 3.887, 9.934], [5.055, 7.018, 9.466], [9.081, 6.533, 3.025]]}}, "structure_relaxed_by_dft": {"cubic_cell_side_angstrom": 11.069, "positions_angstrom": {"In": [[6.38, 4.96, 3.923], [10.212, 2.019, 0.659], [7.273, 9.509, 7.43], [8.232, 10.834, 1.412], [5.391, 8.466, 5.008], [4.738, 4.202, 6.984], [3.524, 4.782, 1.51], [9.636, 10.989, 8.699], [5.886, 7.829, 1.435], [6.521, 0.84, 4.504], [6.003, 2.371, 1.708], [10.963, 5.697, 0.571], [7.338, 1.977, 9.822], [3.647, 9.19, 7.722], [0.913, 4.091, 3.2], [5.218, 1.003, 7.443], [0.209, 9.34, 2.563], [8.862, 9.188, 4.651], [10.571, 0.756, 5.633], [9.781, 4.636, 9.026], [8.917, 3.063, 3.397], [1.917, 3.325, 10.177], [0.528, 8.672, 6.172], [8.08, 3.289, 6.575], [1.714, 0.61, 8.398], [2.307, 6.095, 8.128], [10.83, 8.085, 9.457], [3.915, 10.223, 2.404], [2.694, 8.114, 0.27], [5.662, 10.266, 10.201]], "O": [[4.84, 0.996, 3.113], [3.852, 11.056, 8.745], [8.863, 8.958, 8.901], [2.655, 2.612, 3.081], [3.75, 3.217, 0.084], [4.276, 5.327, 8.778], [5.637, 8.696, 8.607], [8.237, 1.916, 1.695], [2.973, 5.093, 6.325], [8.976, 0.771, 10.454], [6.164, 0.858, 0.283], [7.26, 8.065, 5.807], [5.532, 10.294, 6.113], [0.461, 4.16, 5.255], [4.052, 6.705, 0.92], [10.39, 10.869, 1.434], [6.818, 2.84, 3.73], [5.543, 2.834, 8.389], [6.668, 3.604, 10.953], [9.458, 8.406, 2.751], [3.712, 7.802, 6.146], [6.84, 1.629, 6.326], [6.539, 4.787, 6.134], [9.068, 10.356, 6.542], [0.441, 10.086, 9.496], [1.879, 10.05, 6.983], [1.538, 4.451, 1.003], [4.188, 2.145, 5.694], [1.324, 6.929, 5.24], [2.369, 2.639, 8.128], [5.403, 4.344, 2.155], [10.911, 1.146, 7.632], [10.764, 2.553, 2.619], [9.833, 7.524, 5.571], [10.714, 5.682, 2.609], [9.272, 5.142, 7.069], [9.542, 6.525, 10.155], [6.503, 6.73, 10.658], [2.931, 8.022, 3.422], [0.641, 7.327, 7.778], [0.907, 4.927, 9.222], [6.836, 0.145, 8.694], [7.911, 10.715, 3.567], [1.52, 1.648, 5.385], [7.214, 6.378, 2.294], [8.503, 5.069, 4.301], [1.959, 9.832, 1.494], [0.953, 1.527, 10.517], [2.706, 5.257, 3.48], [5.525, 9.085, 3.075], [4.404, 9.373, 0.517], [9.947, 3.948, 10.994], [9.283, 2.238, 5.23], [8.625, 2.95, 8.537], [0.685, 7.66, 0.283], [2.841, 10.798, 4.121], [4.932, 6.406, 4.416], [11.0, 10.022, 4.584], [7.249, 9.253, 0.427], [3.101, 7.778, 9.261]], "W": [[3.04, 1.499, 4.411], [3.007, 6.689, 4.584]], "Zn": [[8.032, 7.848, 10.296], [6.935, 5.211, 0.774], [10.661, 5.761, 5.676], [0.87, 10.813, 0.182], [8.094, 6.329, 6.093], [1.559, 3.432, 6.591], [5.013, 3.877, 9.924], [5.031, 6.98, 9.456], [9.068, 6.53, 3.041]]}}, "run_times": ["r²SCAN response to a field in our DFT code, 4 runs (98 to 101 atoms): 32 to 35 s each on one H100."]}